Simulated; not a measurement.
{"formula": "MoPt", "space_group": "Pmma", "property": "Raman spectrum", "method": {"name": "harmonic modes at Γ, from force constants by perturbation theory in r²SCAN", "program": "The DFT code, with our own scripts for the modes and their symmetries", "known_error": "In our tests on 8 metals, half of 23 measured Raman lines were met within 2.1%, but three were 13 to 15% off."}, "notes": ["The lines' areas aren't calculated.", "The k-points can move a metal's low modes far: in our tests a denser mesh raised one by half in one metal, and made a large imaginary one real in another.", "The values leave out spin–orbit coupling."], "caution": "Some of these results are doubtful; see the notes after them.", "structure": {"cell": {"a": 4.476, "b": 2.729, "c": 4.952}, "sites": [["Mo", "2e", 0.25, 0, 0.1623], ["Pt", "2f", 0.25, 0.5, 0.6632]], "relaxed_in": "r²SCAN", "starting_structure": "a calculated one from the Materials Project"}, "values": {"lines_allowed_by_symmetry": 6, "strongest_line_cm-1": null, "strongest_line_percent_of_area": null, "strongest_line_efficiency_1e-9_per_cm_per_sr": null, "total_efficiency_1e-9_per_cm_per_sr": null, "lines": [{"frequency_cm-1": 96, "symmetry": "B3g", "kinetic_energy_and_motion": "Pt 89%"}, {"frequency_cm-1": 132, "symmetry": "B2g", "kinetic_energy_and_motion": "Pt 72%, Mo 28%"}, {"frequency_cm-1": 142, "symmetry": "Ag", "kinetic_energy_and_motion": "Pt 95%"}, {"frequency_cm-1": 146, "symmetry": "B3g", "kinetic_energy_and_motion": "Mo 89%"}, {"frequency_cm-1": 211, "symmetry": "B2g", "kinetic_energy_and_motion": "Mo 72%, Pt 28%"}, {"frequency_cm-1": 221, "symmetry": "Ag", "kinetic_energy_and_motion": "Mo 95%"}], "optical_modes_by_where_symmetry_allows_them": {"Raman": "2Ag + 2B2g + 2B3g", "infrared": "B1u + B2u + B3u"}}, "ground_state": {"method": "r²SCAN", "program": "dft", "energy_above_hull_meV_per_atom": 0, "magnetic_order": "none"}, "notes_on_the_results": {"notes": ["In r²SCAN the crystal has no gap, so any laser would be in resonance.", "A separate calculation of its harmonic spectrum, by frozen waves, found no imaginary mode at its own wavevectors."]}, "run_times": {"this_property": ["r²SCAN DFPT Γ-point phonons with their ground state (4 atoms, 3,300 k-points): 5.2 min on 16 vCPUs (AMD EPYC)."]}}